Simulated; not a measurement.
{"formula": "SrCrCuAs2", "space_group": "I-4m2", "property": "optical response and colour of a metal", "method": {"name": "r²SCAN", "program": "dft", "known_error": "In our tests on 21 metals, its reflectance near 633 nm missed the measured one by 4 percentage points in the median, but by 19 to 28 in copper, TiN and AuAl₂, and in an earlier test by 38 in VN."}, "notes": ["The spectrum is that of independent particles, without local fields or spin–orbit coupling. The free electrons' damping isn't calculated, but taken as 0.1 eV. The transitions between bands are smeared by 0.1 eV, and their lifetimes, which would smooth peaks and dips, are left out.", "A reflectance is a flat surface's at normal incidence, and the colour is that of its mirror reflection in daylight. They and ε are means over polarisations. The film is free-standing and has that mean ε, and the sunlight is AM1.5G. The sphere is far smaller than the wavelength, and a value for a range is a mean over photon energy. The dip is the lowest clear local minimum from 390 to 750 nm, and its place is only rough.", "r²SCAN puts the filled d bands of Cu too high, so any transitions from them begin too low, in a true metal by some tenths of an eV. These are the figures of the magnetic order that is given, and can change much with that order. The plasma energy and colour can be far off if the moments are false.", "The lowest plasmon is taken as the first energy at which ε₁ rises through zero with an ε₂ under 2, or under 5 if that zero is sharp. The strongest peak of energy loss can lie far higher. Over 8 eV ε₁ often grazes zero, so the plasmon can be many eV wide, and another zero could have counted. Its energy hasn't been tested against measurement.", "The remaining notes are on the crystal's structure and ground state.", "r²SCAN puts the magnetic metals Cr, Fe and Co too low in energy beside many of their compounds, so one that has been made can seem unstable, most of all where that element is among its competing phases.", "r²SCAN can give a metal moments that are too large, or that the real one lacks, and can choose the wrong order."], "structure": {"cell": {"a": 4.066, "c": 12.41}, "sites": [["Sr", "2a", 0, 0, 0], ["Cr", "2c", 0, 0.5, 0.25], ["Cu", "2d", 0, 0.5, 0.75], ["As", "4e", 0, 0, 0.3624]], "relaxed_in": "r²SCAN", "starting_structure": "a guess, made by putting other elements into a known structure and scaling its cell"}, "values": {"unscreened_plasma_energy_of_free_electrons_eV": 2.97, "least_unscreened_plasma_energy_over_polarisations_eV": 2.5, "polarisation_of_plasmon_and_onset": "across c", "lowest_plasmon_eV": 14.79, "interband_onset_eV": null, "reflectance_percent": {"450 nm": 36, "550 nm": 31, "633 nm": 32, "650 nm": 31}, "permittivity_at_633_nm": {"ε1": 7.7, "ε2": 7.6}, "dip_in_reflectance": {"wavelength_nm": 410, "reflectance_percent": 31}, "interband_ε2": {"0.5 eV": 20, "0.75 eV": 19, "1 eV": 8.6, "1.25 eV": 7.0, "1.5 eV": 4.3, "2 eV": 7.7, "3 eV": 7.3, "5 eV": 6.7}, "colour_CIELAB": {"L*": 63, "a*": 0, "b*": -4, "C*": 4}, "sunlight_absorbed_by_an_opaque_piece_percent": 63, "daylight_through_a_10_nm_film_percent": 46, "width_of_hyperbolic_range_eV": 0.0, "absorption_of_a_small_sphere_in_water_um2_per_um3": {"400 to 700 nm": 12, "700 to 1350 nm": 11}, "mean_interband_ε2_from_800_to_2500_nm": 11}, "ground_state": {"method": "r²SCAN", "program": "dft", "energy_above_hull_meV_per_atom": 55, "magnetic_order": "ferromagnetic"}, "notes_on_the_results": {"notes": ["The free electrons' plasma energy is 2.97 eV (3.2 across c and 2.5 along c). The plasmon is given for light polarised across c, where the crystal conducts best. That polarisation's ε₁ first rises through zero at 1.26 eV, but with an ε₂ of 6.3 that is too damped to count as a plasmon. The lowest zero that is sharp, or has little loss, is the plasmon at 14.79 eV.", "Up to 8 eV, the mean ε₂ of the transitions between bands has local peaks of 9.9 at 2.7 eV and 11 at 3.7 eV. For light polarised across c, the ε₂ of the transitions between bands is already over 1 at 0.3 eV, the lowest energy that is looked at, so no onset is given. A clear window, in which it stays under 1 just above the plasmon, is looked for only where the plasmon lies under 5 eV.", "At 633 nm, depending on the polarisation, it reflects 29% across c and 36% along c, a contrast of 7 points.", "Between 0.5 and 5 eV, a small sphere of it in water absorbs with its most prominent peak at 1.35 eV, where its cross-section for each volume is 15 μm² per μm³ and ε is 1.0 + 5.8i. By 5 eV that cross-section has risen further, to 53. The sphere's plasmon needs ε₁ near −3.5 and a small ε₂.", "From 6.24 eV to 6.75 eV, ε₁ is negative for one polarisation and positive for another, and that is the widest of several such stretches. But to count as hyperbolic it has to be larger in size than ε₂ in both, and no such range is 0.05 eV wide. Within that stretch it comes nearest at 6.36 eV, where ε is 0.92 + 6.9i across c and −0.92 + 6.8i along c."]}, "run_times": {"this_property": ["r²SCAN single point with independent-particle optics (5 atoms, 864 k-points, 80 bands, k·p interpolation between the k-points, spin-polarised): 73 s on 4 vCPUs (AMD EPYC)."]}}